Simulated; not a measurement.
{"formula": "Sr2ScMoO6", "space_group": "P2_1/c", "property": "orbital make-up of the electronic states", "method": {"name": "r²SCAN+U (U = 2.7 eV on Mo), with Löwdin's projections of the states", "program": "our DFT code", "known_error": "In our tests on eleven compounds of Cr to Ni, VASP's U, which acts on other orbitals than our DFT code's, gave the d states 1 to 9 points more of the valence edge, in one made the lowest empty state another band's, and moved the d states' centre up by up to 0.4 eV and the anion's p down by up to 0.6 in the five where those were compared, while another choice of orbitals often changes a share by 10 to 60% of itself."}, "notes": ["Our DFT code projects the states on free atoms' orbitals, made orthogonal by Löwdin's method, and our own script averages over energy, so counts and shares are approximate.", "A shell's centre is the mean energy of the middle 80% of its filled states, over all its element's atoms, and its marks are the means around their 10% and 90% points. Its count includes its share of the bonds, so a formally empty shell has one too.", "What a shell has below the lowest energy that is counted, as in the 2s bands of N, O and F, is left out, so its count can be short.", "Energies are from the valence-band top, and states are counted down to −12 eV. A shell may have gaps between its marks, so its centre is a mean and needn't be a level. Weight in a distant band can pull a mark far out, and the centre too.", "The U lowers the filled states of the shell that it acts on and raises the empty ones, so these figures depend on its size.", "The shares of the highest filled and the lowest empty state are means over any states that are degenerate with them. Those within 0.3 eV can differ, since a flatter band nearby can outweigh that state.", "The rest of the states lies in shells that aren't named, such as most elements' outer s, or in no orbital, as between the atoms. Most metals' empty p shells aren't projected on, so their neighbours' counts and shares take in part of that weight.", "The empty d shell of Sr is projected on for the shares, and not for the counts.", "The d shells of Sr and Sc are wide enough to take in part of the neighbours' states, so their weight in the filled states can be too high.", "The remaining notes are on the crystal's structure and ground state.", "The gap in r²SCAN+U may be too narrow, but a U on Mo or W can also open a gap in a crystal that is really a metal.", "r²SCAN+U can choose the wrong magnetic order, or give one to a crystal that really has none.", "A U can give moments to a compound with one d electron that really has none, as it does the metal SrVO₃, and VO₂, whose ions really pair."], "caution": "The crystal's structure or ground state is in some doubt; see the notes after the results.", "structure": {"cell": {"a": 5.652, "b": 5.655, "c": 9.889, "beta": 125.17}, "sites": [["Sr", "4e", 0.2508, 0.0213, 0.7517], ["Sc", "2a", 0, 0, 0], ["Mo", "2d", 0.5, 0, 0.5], ["O", "4e", 0.2085, 0.2055, 0.4759], ["O", "4e", 0.2591, 0.7212, 0.4725], ["O", "4e", 0.3063, 0.008, 0.255]], "relaxed_in": "r²SCAN+U (U = 2.7 eV on Mo)", "starting_structure": "a calculated one from the Alexandria database"}, "values": {"filled_shells": {"Sc 3d": {"electrons_per_atom": 1.3, "centre_eV": -4.13, "lower_mark_eV": -5.9, "upper_mark_eV": -2.4}, "Mo 4d": {"electrons_per_atom": 3.5, "centre_eV": -5.08, "lower_mark_eV": -6.2, "upper_mark_eV": -0.9}, "O 2p": {"electrons_per_atom": 5.1, "centre_eV": -3.63, "lower_mark_eV": -5.7, "upper_mark_eV": -2.1}}, "shares_within_0.3_eV_of_the_valence_band_top_percent": {"Mo 4d": 47, "O 2p": 43, "Sr 4d": 3, "Sc 3d": 3, "the rest": 4}, "shares_within_0.3_eV_of_the_conduction_band_bottom_percent": {"Mo 4d": 64, "O 2p": 16, "Sc 3d": 14, "Sr 4d": 4, "the rest": 3}, "shares_of_the_highest_filled_state_percent": {"Mo 4d": 46, "O 2p": 46, "Sr 4d": 3, "the rest": 5}, "shares_of_the_lowest_empty_state_percent": {"Mo 4d": 68, "Sc 3d": 16, "O 2p": 10, "Sr 4d": 4, "the rest": 2}, "other_spins_edge_below_the_valence_band_top_eV": 1.73, "other_spins_edge_above_the_conduction_band_bottom_eV": 0.53, "top_and_bottom_have_opposite_spins": false}, "ground_state": {"method": "r²SCAN+U", "program": "our DFT code", "energy_above_hull_meV_per_atom": 0, "magnetic_order": "ferromagnetic"}, "notes_on_the_results": {"notes": ["The remaining notes are on the crystal's structure and ground state.", "The electrons with a U may settle in several states, and this is the lowest that a search found in this cell."]}, "run_times": {"this_property": ["Our DFT code, r²SCAN+U single point with density of states, 2 runs (20 atoms, 100 k-points, 700-point k-mesh for the density of states, spin-polarised): 95 s to 1.7 min each on 16 vCPUs (AMD EPYC).", "Of these, the runs added for the analysis of the shells (methods run: r²SCAN+U) used 28 vCPU-minutes.", "Of these, the runs added for the analysis of the band edges (methods run: r²SCAN+U) used 25 vCPU-minutes.", "A calculation may also rest on runs that weren't added for it."]}}